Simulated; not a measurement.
{"material": "amorphous SiO₂/largely crystalline HfO₂ with an oxide layer of 50% Gd and 50% Sm", "family": "dipole layers between amorphous silica and largely crystalline hafnia", "design": {"dopant": "Sm", "codopant": "Gd", "share": 50}, "added_cations_1e14_per_cm2": {"Gd": 3.63, "Sm": 3.63}, "method": "Learned potentials made this structure. NEP89 quenched the two films, and PET-MAD relaxed them, and then, with every mass set to 25 u, melted the middle of the stack at 5000 K, held it at 3200 K for 4.5 ps, cooled it to 1400 K in 9 ps and then to 100 K, and relaxed it. r²SCAN in VASP at 420 eV (PAW, Γ point, dipole correction) then relaxed it for up to 12 steps, towards 0.12 eV/Å. Atoms tagged 0 stayed where the potentials put them, and those tagged 2 moved as one body. A threshold shift is the vacuum step of a blank, which is the same stack with a layer of HfO₂, less this stack's. The learned potential is poor for open 4f shells, so it melted Y in place of Gd, and only the DFT relaxation tells the two apart. There Gd is trivalent, with its 4f electrons held in the core, so their levels are left out of the gap. The learned potential is poor for open 4f shells, so it melted Y in place of Sm, and only the DFT relaxation tells the two apart. There Sm is trivalent, with its 4f electrons held in the core, so their levels are left out of the gap. Our DFT code has no PAW file of Eu, Gd or Yb with 4f in the core, so VASP calculated these cells. The undoped ones are our DFT code's.", "check_against_measurements": "This method missed its check: for six elements, differences between mean shifts were 0.32 V off, where 0.25 was allowed and predicting no change gives 0.44. That supports a large change's direction, and not its size. The other quantities are unchecked. Measured with Gd alone, in other stacks: about −0.35 V from a cap of unknown dose, though +0.11 V without the gate's silicon overlayer (Caraveo-Frescas et al., Applied Physics Letters, 2012). No measured shift was compared for Sm.", "limits": "There is no silicon channel, gate metal or fixed charge, and the layer was put at the interface by hand. The potentials have no explicit long-range electrostatics. PET-MAD's energies favour large dipoles more than r²SCAN's do, so it probably exaggerates differences between layers. The slab's free faces can set its gap. The melt's height is fixed by an assumed volume for each oxide, which the added thickness mostly repeats.", "note": "This is one small glass. Its step scatters from glass to glass by 0.6 to 1.2 V, depending on the layer, so only the mean of many is a prediction. A state's shares are of its weight inside VASP's PAW spheres, and another division would give other shares.", "caution": "Some of these results are doubtful; see the notes after them.", "zero_of_the_shifts": "The blank only adds HfO₂ to HfO₂, which should shift nothing, yet its vacuum step lies 0.26 ± 0.05 V from that of the stack with no layer, for an unknown cause. So the zero of these shifts is unsure by about that much, and those from the blank were mostly more negative than the measured ones.", "threshold_shift_of_all_cells_V": {"mean": -0.564, "standard_error": 0.083, "cells": 127, "mean_from_the_stack_with_no_layer": -0.296}, "r2SCAN": {"vacuum_step_hafnia_less_silica_eV": -2.16, "slab_gap_eV": 3.889, "highest_filled_state_shares": {"O": 0.96, "Si": 0.01, "Hf": 0.0, "Sm": 0.0, "Gd": 0.03}, "lowest_empty_state_shares": {"O": 0.13, "Si": 0.0, "Hf": 0.81, "Sm": 0.05, "Gd": 0.01}, "threshold_shift_V": 0.821, "largest_force_left_eV_per_angstrom": 0.251, "dopants": {"Gd": {"effective_coordination_number": 5.5, "oxygen_bond_angstrom": 2.302, "share_of_its_oxygens_on_Si": 0.52, "share_of_its_oxygens_on_Hf": 0.57}, "Sm": {"effective_coordination_number": 5.86, "oxygen_bond_angstrom": 2.358, "share_of_its_oxygens_on_Si": 0.27, "share_of_its_oxygens_on_Hf": 0.86}}, "Si_O_Si_bridges": 41, "oxygens_on_one_Si": 14, "O_O_bonds": 0}, "structure_from_the_learned_potentials": {"cell_angstrom": [10.5, 10.5, 30.0], "elements": "O Si O O O O Si O O O Si O O O Si O O Si O Si O Si O O O Si O Si Si O Si Si O O O O Si O O O O O Si O O O O O Si Si Si Si O O O O O O O O Si O O Si Si Si O O Si O Si O Hf O O O Hf Hf Hf O O O Hf Hf O O O Hf Hf O O Hf O O O O Hf O O Hf Hf Hf O O O O O O Hf O Hf O O O O O Hf O Hf Hf O Hf O Hf O O O O O O Hf O Hf O O O O O Hf Hf O O O O O O O Sm O Sm O Gd Gd O Gd Gd Sm O O O O O O Sm", "tags": "10101111011001011011101010001011110111000010000100101010010000010110110022222221112212211212111112211222112221112121212121212121221122121211121111111111111111111111", "positions_angstrom": [[9.889, 10.059, 16.264], [9.276, 6.598, 9.078], [1.26, 10.206, 10.4], [2.996, 5.014, 5.361], [7.107, 1.233, 11.664], [10.434, 8.508, 11.711], [2.536, 3.15, 15.062], [9.115, 10.478, 10.471], [1.563, 6.036, 7.092], [8.623, 6.278, 10.529], [10.446, 10.093, 11.35], [9.256, 2.443, 7.646], [2.486, 1.594, 9.086], [9.538, 6.489, 13.052], [8.118, 1.306, 7.535], [9.122, 2.585, 10.448], [3.309, 3.699, 11.046], [5.619, 5.34, 8.632], [5.155, 0.59, 13.466], [2.695, 0.328, 10.061], [8.041, 4.544, 12.587], [3.418, 9.474, 7.616], [9.98, 8.818, 14.186], [8.483, 7.932, 8.56], [3.943, 10.217, 15.582], [4.455, 5.193, 6.064], [5.246, 6.572, 5.702], [1.819, 4.564, 6.429], [4.081, 9.878, 13.958], [4.248, 5.209, 7.722], [8.908, 9.095, 15.396], [0.091, 3.295, 10.473], [2.677, 2.681, 13.488], [10.419, 4.666, 11.315], [0.328, 7.123, 9.025], [4.4, 5.561, 12.51], [0.091, 7.714, 13.107], [1.119, 2.425, 11.336], [0.644, 3.569, 8.933], [4.739, 2.2, 7.778], [10.146, 8.079, 6.651], [4.772, 8.794, 7.04], [9.125, 5.482, 11.853], [6.522, 4.073, 8.113], [7.016, 1.912, 6.501], [3.622, 9.763, 9.218], [6.17, 6.789, 8.16], [2.588, 9.981, 13.444], [5.922, 2.996, 7.022], [5.887, 7.631, 6.787], [8.145, 1.276, 10.395], [8.675, 8.676, 7.134], [3.337, 1.055, 11.392], [8.685, 10.321, 7.183], [10.448, 0.49, 12.686], [0.257, 4.085, 6.326], [2.465, 3.141, 6.95], [2.589, 4.754, 15.345], [2.119, 8.528, 7.469], [7.323, 1.287, 8.95], [10.026, 3.853, 7.779], [3.101, 0.407, 6.882], [5.366, 3.873, 5.762], [4.695, 4.422, 11.482], [0.922, 7.451, 7.531], [6.108, 1.784, 12.807], [5.478, 3.162, 12.23], [9.201, 5.213, 8.18], [2.641, 2.471, 11.844], [5.421, 5.094, 10.199], [3.167, 1.871, 7.63], [7.318, 8.254, 6.297], [9.708, 2.453, 23.109], [8.353, 9.457, 24.57], [3.102, 5.953, 24.579], [8.353, 5.952, 24.571], [9.721, 5.952, 23.102], [7.052, 4.2, 24.208], [9.721, 9.454, 23.1], [9.428, 5.978, 20.997], [4.174, 7.88, 18.943], [6.727, 7.486, 20.164], [1.806, 7.702, 24.209], [7.058, 7.703, 24.2], [9.174, 4.445, 18.584], [8.294, 0.717, 22.619], [5.903, 2.455, 24.637], [2.672, 2.002, 17.725], [8.64, 7.827, 20.373], [3.045, 4.195, 22.628], [1.605, 3.741, 17.808], [1.798, 0.705, 24.216], [1.171, 2.327, 15.608], [4.166, 0.909, 18.855], [5.548, 9.295, 17.26], [6.07, 5.719, 14.756], [3.444, 8.926, 17.188], [0.651, 2.453, 24.639], [5.574, 4.2, 22.824], [5.692, 2.464, 19.285], [2.933, 4.109, 20.361], [4.469, 5.953, 23.107], [0.325, 4.2, 22.826], [5.913, 5.958, 24.629], [2.041, 2.246, 19.853], [6.79, 1.056, 20.176], [3.057, 7.705, 22.625], [5.572, 0.707, 22.824], [4.456, 2.454, 23.116], [9.471, 2.521, 20.985], [2.989, 0.58, 20.566], [4.135, 5.901, 20.976], [5.914, 9.451, 24.63], [1.715, 7.91, 17.649], [5.584, 7.704, 22.813], [8.578, 4.287, 15.9], [7.051, 0.706, 24.208], [8.127, 9.534, 19.166], [4.468, 9.455, 23.108], [2.882, 7.643, 20.411], [3.094, 2.456, 24.597], [8.849, 6.062, 17.252], [8.295, 4.194, 22.62], [8.626, 4.233, 20.482], [0.661, 5.956, 24.633], [3.726, 7.136, 16.282], [3.102, 9.456, 24.581], [4.29, 2.478, 21.014], [0.325, 0.707, 22.825], [3.044, 0.717, 22.63], [7.3, 4.303, 14.389], [6.719, 4.128, 19.949], [1.8, 4.2, 24.215], [8.345, 2.455, 24.588], [3.694, 2.459, 16.033], [0.335, 7.704, 22.816], [6.409, 2.073, 17.523], [8.308, 7.705, 22.615], [8.758, 0.686, 20.262], [1.991, 5.819, 17.253], [9.708, 9.494, 21.007], [0.661, 9.45, 24.632], [2.104, 5.893, 19.491], [9.552, 7.386, 18.64], [0.241, 5.742, 16.592], [7.445, 9.744, 15.158], [1.529, 7.256, 13.576], [5.952, 9.48, 19.391], [4.187, 3.96, 18.814], [10.031, 3.016, 17.201], [4.311, 9.495, 21.005], [0.912, 0.244, 14.491], [3.473, 6.539, 14.05], [6.778, 2.302, 14.243], [6.218, 7.66, 15.73], [0.177, 9.473, 18.256], [5.955, 0.789, 15.898], [8.513, 7.613, 15.934], [6.828, 6.279, 17.475], [4.793, 8.425, 13.941], [9.833, 1.198, 18.636], [1.866, 9.434, 20.088], [2.006, 0.133, 17.43], [5.579, 5.941, 19.164]]}, "structure_after_r2SCAN": {"cell_angstrom": [10.5, 10.5, 30.0], "elements": "O Si O O O O Si O O O Si O O O Si O O Si O Si O Si O O O Si O Si Si O Si Si O O O O Si O O O O O Si O O O O O Si Si Si Si O O O O O O O O Si O O Si Si Si O O Si O Si O Hf O O O Hf Hf Hf O O O Hf Hf O O O Hf Hf O O Hf O O O O Hf O O Hf Hf Hf O O O O O O Hf O Hf O O O O O Hf O Hf Hf O Hf O Hf O O O O O O Hf O Hf O O O O O Hf Hf O O O O O O O Sm O Sm O Gd Gd O Gd Gd Sm O O O O O O Sm", "tags": "10101111011001011011101010001011110111000010000100101010010000010110110022222221112212211212111112211222112221112121212121212121221122121211121111111111111111111111", "positions_angstrom": [[10.215, 10.27, 16.14], [9.276, 6.598, 9.078], [1.296, 10.19, 10.361], [2.996, 5.014, 5.361], [7.28, 1.065, 11.687], [10.53, 8.458, 11.686], [2.79, 3.131, 15.032], [9.192, 10.406, 10.395], [1.563, 6.036, 7.092], [8.632, 6.314, 10.54], [10.5, 10.037, 11.31], [9.256, 2.443, 7.646], [2.486, 1.594, 9.086], [9.648, 6.507, 13.061], [8.118, 1.306, 7.535], [9.171, 2.527, 10.45], [3.312, 3.797, 11.067], [5.619, 5.34, 8.632], [5.256, 0.551, 13.389], [2.717, 0.33, 10.052], [8.036, 4.635, 12.589], [3.418, 9.474, 7.616], [10.395, 8.789, 14.203], [8.483, 7.932, 8.56], [3.768, 10.172, 15.382], [4.455, 5.193, 6.064], [5.246, 6.572, 5.702], [1.819, 4.564, 6.429], [4.207, 9.797, 13.8], [4.248, 5.209, 7.722], [9.251, 9.251, 15.302], [0.109, 3.291, 10.475], [2.833, 2.589, 13.468], [10.408, 4.664, 11.305], [0.328, 7.123, 9.025], [4.767, 5.219, 12.721], [0.309, 7.65, 13.059], [1.159, 2.47, 11.369], [0.644, 3.569, 8.933], [4.739, 2.2, 7.778], [10.146, 8.079, 6.651], [4.772, 8.794, 7.04], [9.158, 5.53, 11.858], [6.522, 4.073, 8.113], [7.016, 1.912, 6.501], [3.622, 9.763, 9.218], [6.17, 6.789, 8.16], [2.793, 9.76, 13.101], [5.922, 2.996, 7.022], [5.887, 7.631, 6.787], [8.218, 1.202, 10.36], [8.675, 8.676, 7.134], [3.378, 1.092, 11.347], [8.685, 10.321, 7.183], [10.55, 0.447, 12.641], [0.257, 4.085, 6.326], [2.465, 3.141, 6.95], [2.834, 4.726, 15.3], [2.119, 8.528, 7.469], [7.323, 1.287, 8.95], [10.026, 3.853, 7.779], [3.101, 0.407, 6.882], [5.366, 3.873, 5.762], [4.811, 4.315, 11.436], [0.922, 7.451, 7.531], [6.203, 1.724, 12.675], [5.548, 2.9, 11.806], [9.201, 5.213, 8.18], [2.7, 2.503, 11.801], [5.414, 5.16, 10.2], [3.167, 1.871, 7.63], [7.318, 8.254, 6.297], [10.013, 2.631, 23.053], [8.658, 9.634, 24.514], [3.407, 6.13, 24.524], [8.658, 6.13, 24.515], [10.026, 6.129, 23.047], [7.356, 4.378, 24.153], [10.025, 9.632, 23.045], [9.686, 6.138, 20.96], [4.357, 8.106, 18.87], [6.984, 7.615, 20.043], [2.111, 7.88, 24.154], [7.363, 7.881, 24.145], [9.442, 4.596, 18.537], [8.599, 0.894, 22.564], [6.208, 2.633, 24.582], [2.964, 2.159, 17.771], [8.875, 7.971, 20.33], [3.349, 4.373, 22.573], [1.862, 3.838, 17.771], [2.103, 0.882, 24.161], [1.466, 2.318, 15.623], [4.479, 1.091, 18.895], [5.658, 9.428, 17.041], [6.233, 5.826, 14.834], [3.564, 8.952, 17.079], [0.955, 2.631, 24.583], [5.878, 4.378, 22.769], [5.981, 2.619, 19.248], [3.251, 4.213, 20.369], [4.773, 6.131, 23.051], [0.63, 4.378, 22.77], [6.218, 6.136, 24.573], [2.347, 2.398, 19.9], [7.1, 1.244, 20.131], [3.362, 7.883, 22.569], [5.877, 0.885, 22.769], [4.761, 2.632, 23.06], [9.731, 2.7, 20.937], [3.226, 0.646, 20.516], [4.418, 6.073, 20.947], [6.219, 9.629, 24.575], [1.863, 8.008, 17.556], [5.888, 7.882, 22.757], [8.714, 4.405, 15.829], [7.356, 0.884, 24.152], [8.442, 9.691, 19.112], [4.773, 9.632, 23.053], [3.165, 7.767, 20.397], [3.399, 2.634, 24.542], [9.165, 6.197, 17.201], [8.6, 4.372, 22.565], [8.881, 4.406, 20.419], [0.966, 6.134, 24.578], [3.87, 7.063, 16.34], [3.407, 9.634, 24.525], [4.635, 2.723, 20.984], [0.629, 0.885, 22.77], [3.348, 0.894, 22.574], [7.371, 4.378, 14.396], [6.988, 4.304, 19.841], [2.105, 4.378, 24.16], [8.65, 2.633, 24.533], [3.979, 2.448, 15.994], [0.64, 7.881, 22.76], [6.665, 2.168, 17.47], [8.613, 7.883, 22.56], [9.034, 0.85, 20.267], [2.226, 5.879, 17.209], [9.959, 9.643, 20.975], [0.965, 9.628, 24.576], [2.464, 6.012, 19.406], [9.805, 7.484, 18.632], [0.488, 5.776, 16.486], [7.778, 9.87, 15.015], [1.743, 7.066, 13.387], [6.198, 9.678, 19.242], [4.402, 3.979, 18.72], [10.225, 3.061, 17.073], [4.587, 9.659, 20.973], [1.286, 0.273, 14.325], [3.728, 6.476, 14.026], [6.766, 2.423, 14.079], [6.579, 7.827, 15.624], [0.359, 9.616, 18.217], [6.014, 0.918, 15.802], [8.873, 7.817, 15.971], [7.17, 6.478, 17.373], [5.036, 8.422, 13.944], [10.096, 1.319, 18.636], [2.114, 9.508, 20.161], [2.355, 0.244, 17.645], [5.732, 6.084, 18.922]]}, "notes_on_the_results": {"known_limit": "Where our DFT code holds a lanthanide's 4f shell in the core, it uses pslibrary's PAW files with an added f projector. That projector was set by agreement with VASP, so a repeat in VASP isn't wholly independent. "}, "run_times": ["melt and quench of 2 cells with the learned potential PET-MAD, 64 runs (164 atoms): 3,923 to 6,856 s each on 4 vCPUs (AMD EPYC).", "r²SCAN relaxation in VASP, 127 runs (164 atoms): 1,276 to 7,498 s each on 16 vCPUs (AMD EPYC, Intel Xeon).", "HSE06 single point in VASP, 4 runs (164 atoms): 1,474 to 2,266 s each on 16 vCPUs (AMD EPYC)."]}